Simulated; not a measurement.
{"material": "amorphous SiO₂/largely crystalline HfO₂ with an oxide layer of 75% Sn and 25% Sc", "family": "dipole layers between amorphous silica and largely crystalline hafnia", "design": {"dopant": "Sc", "codopant": "Sn", "share": 75}, "added_cations_1e14_per_cm2": {"Sc": 1.81, "Sn": 5.44}, "method": "Learned potentials made this structure. NEP89 quenched the two films, and PET-MAD relaxed them, and then, with every mass set to 25 u, melted the middle of the stack at 5000 K, held it at 3200 K for 4.5 ps, cooled it to 1400 K in 9 ps and then to 100 K, and relaxed it. r²SCAN at 500 eV (PAW, Γ point, dipole correction) then relaxed it for up to 12 steps, towards 0.12 eV/Å. Atoms tagged 0 stayed where the potentials put them, and those tagged 2 moved as one body. The undoped stacks' and crystalline oxides' values were calculated beforehand in the DFT code, with the same PAW files. A threshold shift is the vacuum step of a blank, which is the same stack with a layer of HfO₂, less this stack's.", "check_against_measurements": "This method missed its check: for six elements, differences between mean shifts were 0.32 V off, where 0.25 was allowed and predicting no change gives 0.44. That supports a large change's direction, and not its size. The other quantities are unchecked. Measured with Sc alone, in other stacks: −0.05 V for a whole film of its oxide, with fixed charge taken out (Adachi et al., ECS Transactions 11(4), 157, 2007). No measured shift was compared for Sn.", "limits": "There is no silicon channel, gate metal or fixed charge, and the layer was put at the interface by hand. The potentials have no explicit long-range electrostatics. PET-MAD's energies favour large dipoles more than r²SCAN's do, so it probably exaggerates differences between layers. The slab's free faces can set its gap. The melt's height is fixed by an assumed volume for each oxide, which the added thickness mostly repeats.", "note": "This is one small glass. Its step scatters from glass to glass by 0.6 to 1.2 V, depending on the layer, so only the mean of many is a prediction. A state's shares are as the DFT code divides it among the atoms, and another division would give other shares.", "zero_of_the_shifts": "The blank only adds HfO₂ to HfO₂, which should shift nothing, yet its vacuum step lies 0.26 ± 0.05 V from that of the stack with no layer, for an unknown cause. So the zero of these shifts is unsure by about that much, and those from the blank were mostly more negative than the measured ones. This layer's mean shift is negative from the blank and positive from the stack with no layer, so the calculation doesn't show which way it moves a threshold.", "threshold_shift_of_all_cells_V": {"mean": -0.063, "standard_error": 0.071, "cells": 120, "mean_from_the_stack_with_no_layer": 0.221}, "r2SCAN": {"vacuum_step_hafnia_less_silica_eV": -1.121, "slab_gap_eV": 3.028, "highest_filled_state_shares": {"O": 0.96, "Si": 0.0, "Hf": 0.01, "Sn": 0.02, "Sc": 0.0}, "lowest_empty_state_shares": {"O": 0.59, "Si": 0.04, "Hf": 0.02, "Sn": 0.35, "Sc": 0.0}, "threshold_shift_V": -0.806, "largest_force_left_eV_per_angstrom": 0.092, "dopants": {"Sc": {"effective_coordination_number": 4.64, "oxygen_bond_angstrom": 2.048, "share_of_its_oxygens_on_Si": 0.11, "share_of_its_oxygens_on_Hf": 0.78}, "Sn": {"effective_coordination_number": 4.71, "oxygen_bond_angstrom": 2.014, "share_of_its_oxygens_on_Si": 0.39, "share_of_its_oxygens_on_Hf": 0.52}}, "Si_O_Si_bridges": 43, "oxygens_on_one_Si": 10, "O_O_bonds": 0}, "structure_from_the_learned_potentials": {"cell_angstrom": [10.5, 10.5, 29.0], "elements": "O O O O Si O O Si Si Si O O Si O O O O Si Si O O O O O Si Si O Si O O O O O Si Si Si O Si Si Si Si O O O O O O Si O O O O O O O O O O Si Si Si O O Si O O Si O O O Si O O O O O Hf O O Hf O O O O Hf O O O O O O O Hf O Hf O Hf O O Hf O O Hf Hf Hf Hf O Hf Hf O O Hf O O Hf O O O O O O Hf Hf O Hf O O O O O Hf Hf Hf O O Hf O Hf O O Hf O O O Sn O Sn Sn O O O O Sn O O O O O Sc O Sc O O O O Sn Sn", "tags": "10110100000110001001000101100101011111111000110110010101111011101001000121111222212212211111221112221112111221121212212121112112121222221221122211111111111111111111111", "positions_angstrom": [[2.141, 6.652, 10.567], [8.428, 9.501, 7.327], [1.304, 2.522, 9.406], [10.064, 4.743, 12.846], [6.46, 1.243, 5.851], [8.561, 7.883, 12.317], [7.334, 5.438, 5.568], [0.918, 10.482, 6.365], [5.293, 10.36, 8.095], [8.407, 6.592, 6.026], [3.147, 2.494, 5.934], [9.794, 2.72, 11.073], [7.345, 7.969, 11.261], [2.041, 4.934, 5.904], [6.105, 4.55, 7.818], [6.341, 0.931, 7.443], [5.239, 10.306, 9.697], [0.314, 2.493, 8.178], [7.405, 8.448, 8.023], [1.974, 9.74, 9.94], [0.814, 1.424, 7.087], [8.409, 8.034, 5.196], [5.873, 8.886, 7.634], [4.793, 5.216, 10.026], [0.693, 5.272, 6.772], [5.292, 10.251, 11.327], [5.63, 1.257, 11.835], [3.574, 0.929, 5.979], [9.287, 2.164, 8.571], [5.412, 2.73, 9.522], [3.861, 0.274, 7.455], [3.777, 9.863, 11.846], [2.281, 0.068, 5.467], [0.551, 9.471, 9.192], [2.606, 0.166, 11.091], [10.494, 4.158, 11.428], [8.828, 5.888, 14.766], [0.816, 6.507, 9.586], [9.19, 1.54, 10.051], [9.598, 4.442, 14.391], [3.451, 8.548, 14.958], [7.872, 6.982, 7.518], [10.147, 10.115, 5.416], [5.003, 0.852, 5.181], [6.286, 9.096, 11.821], [0.083, 7.963, 9.592], [0.218, 3.897, 7.436], [6.306, 2.345, 10.834], [3.297, 1.609, 10.585], [9.927, 5.966, 6.001], [1.153, 6.205, 7.999], [6.658, 6.489, 11.308], [7.592, 0.254, 5.19], [9.767, 9.718, 14.109], [3.555, 4.084, 7.944], [7.644, 1.489, 10.443], [4.566, 5.283, 12.522], [6.56, 3.81, 11.523], [1.886, 2.348, 10.898], [6.264, 4.364, 6.186], [5.714, 5.206, 11.386], [9.987, 0.094, 9.834], [10.405, 5.307, 10.266], [4.898, 4.13, 8.858], [1.38, 1.032, 11.789], [6.743, 2.852, 5.736], [3.355, 4.049, 6.319], [1.623, 3.786, 11.594], [0.94, 9.397, 7.569], [4.732, 4.597, 5.63], [8.635, 9.6, 5.718], [7.587, 8.379, 9.673], [4.477, 9.526, 22.004], [3.734, 7.522, 13.666], [9.905, 8.125, 16.211], [8.199, 6.35, 18.045], [9.523, 4.389, 18.397], [7.246, 0.78, 23.764], [1.948, 9.525, 21.798], [0.706, 2.527, 23.386], [7.245, 7.782, 23.775], [8.133, 4.221, 16.747], [7.245, 4.275, 23.77], [4.802, 4.281, 23.812], [7.124, 5.937, 16.22], [4.802, 7.775, 23.815], [4.481, 2.529, 21.999], [5.744, 7.749, 19.804], [8.31, 0.743, 20.193], [8.334, 4.366, 20.025], [3.112, 4.166, 20.115], [0.457, 9.722, 17.92], [5.951, 2.527, 23.392], [9.724, 9.526, 22.007], [4.27, 4.222, 18.413], [6.662, 1.051, 15.773], [6.809, 2.48, 19.682], [4.804, 0.779, 23.815], [7.197, 6.035, 21.814], [5.949, 9.526, 23.396], [3.844, 7.419, 16.178], [3.077, 7.828, 20.136], [9.559, 0.74, 18.517], [0.7, 6.027, 23.388], [1.644, 2.573, 19.744], [4.246, 7.771, 18.37], [3.103, 6.027, 18.354], [3.362, 7.777, 22.283], [5.945, 6.028, 23.396], [0.544, 4.295, 19.96], [1.727, 1.093, 15.66], [8.61, 7.779, 22.297], [3.086, 0.801, 20.138], [7.195, 9.528, 21.81], [6.926, 6.088, 19.674], [4.48, 6.029, 21.996], [10.058, 4.281, 23.817], [0.289, 2.751, 17.991], [1.999, 7.78, 23.762], [5.805, 0.691, 19.866], [9.726, 6.03, 22.002], [1.621, 6.068, 19.697], [6.957, 9.479, 19.681], [0.552, 0.833, 19.896], [3.366, 4.278, 22.28], [5.798, 4.346, 19.855], [8.207, 2.301, 18.217], [1.952, 2.53, 21.798], [8.322, 7.77, 20.145], [1.999, 4.274, 23.755], [9.681, 7.873, 18.223], [3.367, 0.777, 22.281], [8.613, 4.279, 22.295], [10.059, 0.778, 23.815], [9.728, 2.531, 22.003], [0.704, 9.525, 23.388], [8.371, 9.547, 18.233], [8.616, 0.778, 22.292], [1.999, 0.775, 23.752], [9.529, 0.937, 16.431], [1.775, 9.593, 19.645], [1.949, 6.034, 21.802], [10.056, 7.775, 23.819], [7.201, 2.533, 21.809], [1.628, 2.885, 16.373], [5.41, 2.534, 18.157], [8.948, 7.951, 14.322], [2.857, 6.255, 12.323], [1.908, 8.886, 15.023], [4.545, 9.697, 15.064], [3.246, 4.17, 16.361], [2.862, 2.468, 18.109], [0.428, 10.02, 15.722], [5.658, 9.431, 17.886], [3.15, 9.502, 18.185], [0.212, 5.987, 18.132], [5.656, 5.961, 17.833], [8.571, 3.187, 14.312], [6.261, 9.689, 15.962], [0.582, 7.886, 19.737], [4.325, 0.763, 18.485], [2.195, 5.386, 13.944], [7.212, 7.885, 15.423], [0.256, 4.081, 15.483], [5.675, 5.206, 15.16], [3.785, 5.645, 15.111], [8.088, 2.295, 16.02]]}, "structure_after_r2SCAN": {"cell_angstrom": [10.5, 10.5, 29.0], "elements": "O O O O Si O O Si Si Si O O Si O O O O Si Si O O O O O Si Si O Si O O O O O Si Si Si O Si Si Si Si O O O O O O Si O O O O O O O O O O Si Si Si O O Si O O Si O O O Si O O O O O Hf O O Hf O O O O Hf O O O O O O O Hf O Hf O Hf O O Hf O O Hf Hf Hf Hf O Hf Hf O O Hf O O Hf O O O O O O Hf Hf O Hf O O O O O Hf Hf Hf O O Hf O Hf O O Hf O O O Sn O Sn Sn O O O O Sn O O O O O Sc O Sc O O O O Sn Sn", "tags": "10110100000110001001000101100101011111111000110110010101111011101001000121111222212212211111221112221112111221121212212121112112121222221221122211111111111111111111111", "positions_angstrom": [[2.091, 6.703, 10.456], [8.428, 9.501, 7.327], [1.291, 2.538, 9.41], [9.955, 4.863, 12.727], [6.46, 1.243, 5.851], [8.558, 7.895, 12.185], [7.334, 5.438, 5.568], [0.918, 10.482, 6.365], [5.293, 10.36, 8.095], [8.407, 6.592, 6.026], [3.147, 2.494, 5.934], [9.763, 2.735, 11.058], [7.278, 7.986, 11.223], [2.041, 4.934, 5.904], [6.105, 4.55, 7.818], [6.341, 0.931, 7.443], [5.232, 10.329, 9.694], [0.314, 2.493, 8.178], [7.405, 8.448, 8.023], [1.918, 9.753, 9.959], [0.814, 1.424, 7.087], [8.409, 8.034, 5.196], [5.873, 8.886, 7.634], [4.785, 5.251, 9.984], [0.693, 5.272, 6.772], [5.264, 10.281, 11.322], [5.606, 1.28, 11.848], [3.574, 0.929, 5.979], [9.287, 2.164, 8.571], [5.389, 2.738, 9.537], [3.861, 0.274, 7.455], [3.749, 9.89, 11.816], [2.281, 0.068, 5.467], [0.51, 9.483, 9.185], [2.57, 0.196, 11.085], [10.426, 4.193, 11.365], [8.59, 6.043, 14.565], [0.746, 6.533, 9.536], [9.158, 1.546, 10.048], [9.378, 4.61, 14.234], [3.213, 8.725, 14.678], [7.872, 6.982, 7.518], [10.147, 10.115, 5.416], [5.003, 0.852, 5.181], [6.274, 9.14, 11.819], [0.001, 7.979, 9.55], [0.218, 3.897, 7.436], [6.28, 2.377, 10.856], [3.262, 1.639, 10.586], [9.927, 5.966, 6.001], [1.153, 6.205, 7.999], [6.542, 6.539, 11.358], [7.592, 0.254, 5.19], [9.479, 9.922, 13.904], [3.555, 4.084, 7.944], [7.613, 1.529, 10.441], [4.406, 5.264, 12.444], [6.495, 3.849, 11.542], [1.85, 2.375, 10.91], [6.264, 4.364, 6.186], [5.627, 5.232, 11.388], [9.942, 0.095, 9.828], [10.35, 5.316, 10.184], [4.898, 4.13, 8.858], [1.352, 1.063, 11.802], [6.743, 2.852, 5.736], [3.355, 4.049, 6.319], [1.56, 3.831, 11.572], [0.94, 9.397, 7.569], [4.732, 4.597, 5.63], [8.635, 9.6, 5.718], [7.541, 8.378, 9.655], [4.154, 9.74, 21.728], [3.502, 7.619, 13.456], [9.743, 8.287, 15.966], [7.924, 6.552, 17.782], [9.255, 4.596, 18.123], [6.923, 0.993, 23.488], [1.625, 9.738, 21.522], [0.383, 2.74, 23.11], [6.923, 7.996, 23.499], [7.828, 4.402, 16.489], [6.923, 4.489, 23.494], [4.48, 4.494, 23.536], [6.878, 6.131, 15.98], [4.48, 7.988, 23.539], [4.158, 2.742, 21.723], [5.448, 7.959, 19.549], [8.006, 0.944, 19.91], [8.031, 4.568, 19.734], [2.794, 4.37, 19.843], [0.188, 9.951, 17.64], [5.628, 2.74, 23.116], [9.402, 9.739, 21.731], [3.992, 4.436, 18.187], [6.35, 1.26, 15.555], [6.516, 2.686, 19.413], [4.481, 0.992, 23.539], [6.874, 6.249, 21.539], [5.627, 9.74, 23.12], [3.54, 7.646, 15.959], [2.768, 8.046, 19.86], [9.267, 0.94, 18.245], [0.378, 6.24, 23.112], [1.335, 2.766, 19.485], [3.958, 7.993, 18.122], [2.811, 6.242, 18.095], [3.04, 7.99, 22.008], [5.622, 6.241, 23.12], [0.235, 4.503, 19.681], [1.456, 1.327, 15.349], [8.287, 7.992, 22.021], [2.783, 1.014, 19.868], [6.873, 9.742, 21.535], [6.63, 6.292, 19.41], [4.157, 6.242, 21.72], [9.735, 4.494, 23.541], [-0.007, 2.921, 17.748], [1.676, 7.993, 23.486], [5.508, 0.893, 19.595], [9.403, 6.244, 21.727], [1.323, 6.282, 19.427], [6.664, 9.686, 19.401], [0.24, 1.032, 19.644], [3.043, 4.491, 22.004], [5.498, 4.559, 19.618], [7.906, 2.482, 17.942], [1.63, 2.743, 21.522], [8.024, 7.981, 19.865], [1.676, 4.487, 23.479], [9.4, 8.075, 17.975], [3.045, 0.99, 22.005], [8.291, 4.492, 22.019], [9.736, 0.992, 23.539], [9.406, 2.744, 21.727], [0.382, 9.738, 23.112], [8.081, 9.742, 17.939], [8.293, 0.992, 22.016], [1.676, 0.988, 23.476], [9.254, 1.13, 16.16], [1.485, 9.816, 19.373], [1.627, 6.247, 21.526], [9.734, 7.988, 23.543], [6.878, 2.746, 21.533], [1.368, 3.067, 16.159], [5.114, 2.75, 17.91], [8.773, 8.113, 14.165], [2.715, 6.229, 12.199], [1.681, 9.137, 14.68], [4.342, 9.837, 14.773], [2.983, 4.345, 16.184], [2.558, 2.624, 17.852], [0.196, 10.242, 15.456], [5.379, 9.628, 17.621], [2.864, 9.721, 17.913], [-0.071, 6.206, 17.875], [5.368, 6.165, 17.588], [8.388, 3.335, 14.094], [6.032, 9.876, 15.713], [0.283, 8.114, 19.47], [4.043, 0.967, 18.216], [1.975, 5.481, 13.829], [7.0, 8.077, 15.201], [-0.01, 4.312, 15.39], [5.417, 5.392, 14.962], [3.537, 5.836, 14.996], [7.8, 2.475, 15.774]]}, "run_times": ["melt and quench of 2 cells with the learned potential PET-MAD, 64 runs (167 atoms): 2,119 to 5,516 s each on 4 vCPUs (AMD EPYC, Intel Xeon).", "r²SCAN relaxation, 127 runs (167 atoms): 116 to 1,240 s each on 16 vCPUs (AMD EPYC, Intel Xeon).", "HSE06 single point, 4 runs (167 atoms): 439 to 842 s each on 16 vCPUs (AMD EPYC, Intel Xeon)."]}